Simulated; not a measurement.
{"formula": "Zn4Si2O7(OH)2·H2O", "space_group": "Imm2", "property": "a first look at the mean thermal expansion and, from orthorhombic up, each axis's", "method": {"name": "quasi-harmonic phonons in a learned potential, starting from the crystal as relaxed in r²SCAN", "program": "the learned potential PET-OMAD", "settings": {"potential": "PET-OMAD"}, "in_general": "The potential, not DFT, relaxes the crystal, whose phonons are calculated with it pulled and pushed. Grüneisen's relation gives the expansion, at the volume of 0 K. A potential's phonons can change erratically with strain. Which axis expands most is often wrong. The potential gives the forces and stresses. Our own scripts relax the crystal and take its compliance and force constants by finite differences, phonopy interpolates those, and the scripts sum over the modes."}, "caution": "Some of these results are doubtful; see the notes after them.", "structure": {"cell": {"a": 8.423, "b": 10.719, "c": 5.089}, "sites": [["Zn", "8e", 0.2029, 0.1623, 0], ["H", "4c", 0.3777, 0, 0.1736], ["H", "4c", 0.411, 0, 0.6482], ["Si", "4d", 0, 0.1465, 0.507], ["O", "2a", 0, 0, 0.5937], ["O", "2b", 0, 0.5, 0.027], ["O", "4c", 0.3041, 0, 0.0277], ["O", "4d", 0, 0.165, 0.1911], ["O", "8e", 0.1599, 0.2061, 0.6343]], "relaxed_in": "r²SCAN", "starting_structure": "a measured one from the Crystallography Open Database"}, "values": {"mean_linear_thermal_expansion_at_300_K_by_a_learned_potential_in_10⁻⁶/K": null, "mean_linear_thermal_expansion_from_300_to_1000_K_by_a_learned_potential_in_10⁻⁶/K": null, "mean_Grüneisen_parameter_at_300_K_by_a_learned_potential": null, "thermal_pressure_coefficient_at_300_K_by_a_learned_potential_in_MPa/K": null, "Reuss_bulk_modulus_at_300_K_by_a_learned_potential_in_GPa": null, "heat_capacity_at_constant_pressure_at_300_K_by_a_learned_potential_in_J/(K·mol_of_atoms)": null, "thermal_expansion_along_a_at_300_K_by_a_learned_potential_in_10⁻⁶/K": null, "thermal_expansion_along_b_at_300_K_by_a_learned_potential_in_10⁻⁶/K": null, "thermal_expansion_along_c_at_300_K_by_a_learned_potential_in_10⁻⁶/K": null}, "notes_on_the_results": {"notes": ["Thermal expansion, quasi-harmonic to first order, in the learned potential PET-OMAD, which learned PBEsol: not settled, since on a structure that the potential relaxed and DFT didn't, the crystal's phonons, averaged over its pulls and pushes, have an imaginary mode of 172i cm⁻¹ at q = (0.04, 0, 0.54), which has 65% of its kinetic energy on O. It may be unstable, or turn so under a slight strain, but a potential can also invent such a mode. Here q is in the reciprocal axes of the conventional cell."]}, "run_times": {"this_calculation": ["The learned potential PET-OMAD, relaxation (20 atoms): 26 s on 4 vCPUs (AMD EPYC).", "The learned potential PET-OMAD, relaxation, and quasi-harmonic phonons in supercells (20-atom unit cell): 7.8 min on 4 vCPUs (AMD EPYC).", "Together these used 33 vCPU-minutes."]}}